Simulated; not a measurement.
{"formula": "Zr2FeNiSb2", "space_group": "R3m", "property": "Raman spectrum", "method": {"name": "harmonic modes at Γ, from force constants, Born charges and Raman tensors by perturbation theory in r²SCAN, with Placzek's formula for a powder's areas at 532 nm and 300 K, off resonance", "program": "The DFT code, with our own scripts for the modes, their symmetries and their areas", "known_error": "In our tests on 40 insulators, half of 110 measured Raman lines were met within 1.4%, and nine in ten within 7%; the line of largest area was the one that is measured strongest in 8 of 10 crystals (whose spectra we took from memory), and no efficiency was set against a measured one."}, "notes": ["Strongest means of largest area. Widths aren't calculated, and a narrow line may stand taller.", "Only a few kinds of bond are examined in naming a mode's motion, so it may also stretch others.", "The values leave out spin–orbit coupling."], "caution": "Some of these results are doubtful; see the notes after them.", "structure": {"cell": {"a": 4.32, "c": 20.992}, "sites": [["Zr", "3a", 0, 0, 0], ["Zr", "3a", 0, 0, 0.4947], ["Fe", "3a", 0, 0, 0.1198], ["Ni", "3a", 0, 0, 0.6233], ["Sb", "3a", 0, 0, 0.2454], ["Sb", "3a", 0, 0, 0.7497]], "relaxed_in": "r²SCAN", "starting_structure": "a calculated one, made by putting other elements into a structure from the Materials Project or the Crystallography Open Database and relaxing it with the learned potential PET-OMat"}, "values": {"lines_allowed_by_symmetry": 10, "strongest_line_cm-1": 208, "strongest_line_percent_of_area": 24, "strongest_line_efficiency_1e-9_per_cm_per_sr": 4200, "total_efficiency_1e-9_per_cm_per_sr": 18000, "lines": [{"frequency_cm-1": 130, "symmetry": "E", "area_percent_of_strongest": 3, "kinetic_energy_and_motion": "Sb 52%, Zr 19%, Ni 18%"}, {"frequency_cm-1": 166, "symmetry": "E", "area_percent_of_strongest": 17, "kinetic_energy_and_motion": "Zr 53%, Sb 39%"}, {"frequency_cm-1": 169, "symmetry": "A1", "area_percent_of_strongest": 11, "kinetic_energy_and_motion": "Sb 92%"}, {"frequency_cm-1": 198, "symmetry": "A1", "area_percent_of_strongest": 72, "kinetic_energy_and_motion": "Sb 50%, Zr 36%"}, {"frequency_cm-1": 206, "symmetry": "E", "area_percent_of_strongest": 25, "kinetic_energy_and_motion": "Sb 45%, Zr 41%"}, {"frequency_cm-1": 208, "symmetry": "A1", "area_percent_of_strongest": 100, "kinetic_energy_and_motion": "Zr 63%, Ni 27%"}, {"frequency_cm-1": 218, "symmetry": "E", "area_percent_of_strongest": 69, "kinetic_energy_and_motion": "Ni 48%, Zr 36%; stretches Ni–Sb"}, {"frequency_cm-1": 219, "symmetry": "A1", "area_percent_of_strongest": 21, "kinetic_energy_and_motion": "Ni 52%, Zr 45%"}, {"frequency_cm-1": 241, "symmetry": "E", "area_percent_of_strongest": 76, "kinetic_energy_and_motion": "Fe 74%, Zr 18%; stretches Fe–Sb"}, {"frequency_cm-1": 264, "symmetry": "A1", "area_percent_of_strongest": 24, "kinetic_energy_and_motion": "Fe 83%; stretches Fe–Sb"}], "optical_modes_by_where_symmetry_allows_them": {"Raman and infrared": "5A1 + 5E"}, "mean_electronic_permittivity": 19.01}, "ground_state": {"method": "r²SCAN", "program": "dft", "energy_above_hull_meV_per_atom": 0, "magnetic_order": "none"}, "notes_on_the_results": {"notes": ["The line at 241 cm⁻¹ is 76% as strong as the strongest, so the calculation's error could make them change places.", "In the vibration at 208 cm⁻¹, with the largest move of an atom taken as 0.1 Å, the first-order changes of length include +0.02 to +0.11 Å for Zr–Fe (2.52 to 2.64 Å long, and changing most at 2.52), 0.00 to +0.02 Å for Fe–Sb (2.61 to 2.64 Å long, and changing most at 2.64), −0.05 to +0.11 Å for Ni–Sb (2.65 to 2.66 Å long) and −0.18 to 0.00 Å for Zr–Ni (2.66 to 2.70 Å long, and changing most at 2.70).", "For the three strongest lines, the sites with at least 15% of the kinetic energy are: Zr1 (37%), Ni (27%) and Zr2 (26%) in the A1 line at 208 cm⁻¹; Fe (74%) in the E line at 241 cm⁻¹; Sb2 (43%) and Zr2 (35%) in the A1 line at 198 cm⁻¹. An element's sites are numbered in the structure's order.", "With a least direct gap of only 1.17 eV in r²SCAN, the Raman strengths are rough, and in our test a gap of 1.2 eV gave ZnO the wrong strongest line. They grow fast as a gap narrows, so any error in the gap shows in them, and a laser of 2.33 eV that is near the real gap, or above it, gives other strengths, by resonance.", "Polar modes are given at their transverse frequencies, with only the Raman area that is scattered within about 15 cm⁻¹ of those. Their longitudinal and oblique waves scatter at other frequencies, up to 302 cm⁻¹, and are left out of the lines, the total and the shares.", "A separate calculation of its harmonic spectrum, by frozen waves, found no imaginary mode at its own wavevectors.", "The remaining notes are on the crystal's structure and ground state.", "Without spin–orbit coupling, a narrow gap in r²SCAN of a compound of Sb, Te, Hg or Tl can be too wide as well as too narrow."]}, "run_times": {"this_property": ["r²SCAN DFPT Γ-point phonons, permittivity and Born charges with their ground state (6 atoms, 196 k-points, further k-points of its own for the field's response): 22 s on 16 vCPUs (AMD EPYC).", "r²SCAN DFPT Raman tensors and χ⁽²⁾ with their ground state (6 atoms, 6×6×6 k-mesh, further k-points of its own for the field's response): 1.9 min on 16 vCPUs (Intel Xeon).", "Together these used 36 vCPU-minutes."]}}